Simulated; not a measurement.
{"formula": "SiSeS", "space_group": "Ima2", "property": "surface energy and band edges", "of": {"face": "(0 1 3)", "terminations": ["S, with S at 1.11 Å beneath it as cut", "Se, with Se at 1.29 Å beneath it as cut"]}, "method": {"name": "r²SCAN+rVV10 on a slab", "program": "dft"}, "notes": ["The cut isn't flat, but goes round some atoms.", "The cut breaks no bond between nearest neighbours.", "The slab's two sides differ, so its energy and stress are their means, and any pair of numbers is in the order of the terminations.", "The slab is bare and stoichiometric. A learned potential (PET-OMat) chose its cut.", "The remaining notes are on the crystal's structure and ground state.", "The gap in r²SCAN+rVV10 is typically 20 to 30% too narrow, by our tests."], "caution": "Some of these results are doubtful; see the notes after them.", "values": {"mean_surface_energy_J_per_m2": null, "ionisation_energy_eV": null, "electron_affinity_eV": null}, "structure": {"cell": {"a": 5.672, "b": 5.731, "c": 9.7}, "sites": [["Si", "4a", 0, 0, 0], ["Se", "4b", 0.25, 0.2289, 0.1238], ["S", "4b", 0.25, 0.6974, 0.383]], "relaxed_in": "r²SCAN+rVV10", "starting_structure": "a calculated one from the Open Quantum Materials Database", "slab": {"atoms": 42, "thickness_A": 19.7, "surface_cell": {"a": 5.67, "b": 10.27, "gamma": 74.0}}}, "ground_state": {"method": "r²SCAN+rVV10", "program": "dft", "energy_above_hull_meV_per_atom": 15, "magnetic_order": "none"}, "notes_on_the_results": {"notes": ["As cut, the slab has an electric field inside, from a polar cut or from charge that passes between its sides, and it wasn't relaxed. Another termination of this face needn't have one. Such a field tilts a slab's levels, and makes its energy depend on its thickness. So its figures are unreliable, and none is given as a value."], "on_the_method": {"known_error": "None applies, since it gives no value."}}, "run_times": {"this_property": ["The learned potential PET-OMat, first guess at the structure, which DFT may not use (6 atoms): 9 s on 4 vCPUs (AMD EPYC).", "The learned potential PET-OMat, screening and relaxations of candidate slabs, 5 runs (at most 128 atoms): from 35 s (1 face) to 4.9 min (14 faces) on 16 vCPUs, summing to 9.2 min.", "r²SCAN+rVV10 single point, 6 runs (cell with vacuum): from 14 s (30 atoms, 12 k-points) to 37 s (54 atoms, 8 k-points) on 16 vCPUs (AMD EPYC), summing to 2.1 min.", "r²SCAN+rVV10 single point, 6 runs: from 9 s (6 atoms, 80 k-points) to 30 s (30 atoms, 6 k-points, cell with vacuum) on 4 vCPUs (AMD EPYC), summing to 80 s.", "r²SCAN+rVV10 relaxation in a fixed cell, 2 runs (6 k-points, cell with vacuum): 21 s (42 atoms, 4 steps) and 23 s (30 atoms, 6 steps) on 16 vCPUs (AMD EPYC).", "r²SCAN+rVV10 single point with band energies (42 atoms, 12 k-points, bands at 18 k-points, cell with vacuum): 56 s on 16 vCPUs (AMD EPYC).", "r²SCAN+rVV10 single point with band energies, 2 runs (6 atoms, bands at 1 k-point): 6 s (4×4×4 k-mesh) and 6 s (48 k-points) on 4 vCPUs (AMD EPYC).", "HSE06 single point with band energies (6 atoms, 4×4×4 k-mesh, bands at 1 k-point): 13 s on 16 vCPUs (AMD EPYC).", "HSE06 single point (30 atoms, 6 k-points, cell with vacuum): 58 s on 16 vCPUs (AMD EPYC).", "Together these used 3.9 vCPU-hours.", "These runs were for 5 cuts of its faces together."]}}